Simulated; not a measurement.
{"stack_from_the_bottom_up": "Si-terminated CoSi2(111) | about 7.5 C atoms per nm² | Si-terminated CoSi2(111)", "subject": "The electrical resistance and the adhesion of a join that holds foreign atoms, such as an etch, a precursor or the air leaves, as at the floor of a via in a chip's wiring.", "series": ["Conductors on both sides of about 7.5 C atoms per nm² (what changes is the conductor)", "C between two crystals of Si-terminated CoSi2(111) (what changes is its amount)", "About 7.5 foreign atoms per nm² between two crystals of Si-terminated CoSi2(111) (what changes is their element)"], "method": {"structure": "Plane-wave PAW r²SCAN in our DFT code, at 0 K, with a smooth cutoff centred on 510 eV and no spin–orbit coupling. The slab has 122 atoms and 61 Å², with vacuum beyond it and a dipole correction. Its crystals share one plane lattice, at which each bulk was relaxed along the normal. Each lead's outer planes keep that bulk's spacing, and the upper ones move as one block. The rest was relaxed with 14 k-points in the plane and 0.2 eV of Gaussian smearing, without spin.", "search": "The learned potentials PET-MAD-XS and PET-MAD proposed forms, in 1,755 relaxations and short anneals. Those varied each crystal's translation and twin, the foreign atoms' places, those of a compound's unlike atoms, and the number of each lead's atoms at its face (by whole formula units), which come from or go to its bulk. 2 of 4 independent searches ended within 0.01 J/m² of PET-MAD's lowest. r²SCAN relaxed 14 forms, and the lowest that kept both leads' crystals whole is given. The faces, their orientation and the repeat were chosen, and the foreign atoms were kept at the join and from forming a gas's molecules, so their loss wasn't tried.", "resistance": "Landauer transmission at zero bias between two semi-infinite perfect crystals, from plane-wave PAW DFT in our DFT code, in r²SCAN, PBEsol and LAK (the meta-GGA of Lebeda, Aschebrock and Kümmel), all on one structure. The junction's potential comes from a slab of 212 atoms, with about 15 Å or more of each crystal, k-points that span 38 Å or more, a Gaussian smearing of 0.1 eV and no search for lower electronic states. Each crystal's potential comes from a bulk run of its own. The plane waves fade out smoothly around 510 eV in r²SCAN, 390 eV in PBEsol and 570 eV in LAK. The conductance per area, G, is averaged over the electrons' energies at 300 K, with the atoms at rest, and is summed over 82 inequivalent k-points in r²SCAN, on a fixed mesh of 16×10. With G₁ and G₂ the perfect crystals' ballistic conductances, the specific resistance is 1/G − (1/G₁ + 1/G₂)/2, a formula that takes the arriving electrons' directions to be randomised. 1 fΩ m² is 10⁻¹⁵ Ω m².", "adhesion": "The work of separation is the least that was found for a cut at the join, with the foreign atoms free to take any place on either face, so a fast crack may need more. The leads' atoms only relax after each such move, though that can rebuild a face. None comes from or goes to the bulk on parting, so the faces keep any vacancies of the join. The potentials relaxed 690 partings, and r²SCAN their best 6. Those came from two independent searches, whose works differed by 0.07 J/m² (2.6%). They tried other places for the foreign atoms only in cuts that ran among them or within about a plane of the nearest, though then from any depth, and only relaxed the other cuts. Each half keeps the stack's plane lattice, and was shaken and relaxed by r²SCAN, with no other search for reconstructions. The energies are single points with 28 k-points and 0.15 eV of smearing, extrapolated to none, each with a search for lower electronic states, which tries other magnetic orders in r²SCAN only. PBEsol and RPBE use r²SCAN's structures, scaled evenly to their own mean volume of the two leads."}, "checks_and_errors": {"resistance": "This method missed its lab check. On sharp joins of 27 pairs of elemental metals, the main method differed from the resistances measured in cold, mostly sputtered multilayers by a factor of 1.8 on average, with 16 too high, and several off by over threefold. A magnet counted by a quarter of the sum of its two spins' resistances. Without the 4 pairs that mix most in those samples the mean factor was 1.6. Where two pairs' measurements differ by over 75%, it ordered them rightly 83% of the time. Through a layer of h-BN it was many orders of magnitude under the one measurement, whose transferred sheet may not have been in clean contact. We found no usable measurement for a conducting liner, a residue or a compound's join. As a second code, SIESTA with TBtrans repeated 88 of our smaller junctions in PBEsol, on the same structures and by the same formula. Of those, 53 had a liner or residue, and 81 were drawn at random. It gave no result on 2 more. It hadn't finished 2 more. Our DFT code's whole resistance differed from SIESTA's by a median 1.9%, and by at most 17%.", "adhesion": "Works of adhesion missed our lab check, on 12 similar pairs, nearly all with Cu. Clean cells at 0 K differed from the measurements, most of which were made hot, by 99% of their size on average (10 too high).", "our_tests_of_these_stacks": "In 12 stacks, longer leads with refined k-points moved the resistance by under 4%, but by 9% through graphene. In eight, denser k-points moved the work by under 1%. The structure is far less sure. Nearly tied forms have differed twofold in resistance. In ten such joins a repeat of 1.6 to 2 times the area, with nearly the same amount, changed the resistance by a median 11% and by up to 33%. It changed the work by a median 11% and by up to 43%, except that the weakest join's doubled. Those changes include any misses of the searches. In 12 drawn at random, a search of twice the effort from another seed ended over 0.01 J/m² lower twice and higher twice, by up to 0.09 J/m² (about 4% of a typical work). ", "limits": "A join with foreign atoms is in the lowest form that was found with the conductors' faces free to rearrange, and not as a process would leave it. Leads of one conductor are aligned or twinned, so their clean join has no ordinary grain boundary and little or no resistance, whereas two conductors' has its own. The repeat is too small for wide islands. Semilocal functionals can make an oxide or a halide conduct too well."}, "layers_in_r²SCAN": {"lower CoSi2": {"crystal": "fluorite", "surface_cells": 5, "principal_strains_in_the_plane_percent": [0.0, 0.0], "strain_along_the_normal_percent": 0.0}, "C": {"atoms": {"C": 5}, "atoms_per_nm2": 8.2, "range_of_their_heights_A": 2.96}, "upper CoSi2": {"crystal": "fluorite", "surface_cells": 5, "principal_strains_in_the_plane_percent": [0.0, 0.0], "strain_along_the_normal_percent": 0.0, "least_angle_between_its_closest_rows_and_those_of_the_crystal_below_deg": 0, "orientation": "the lower lead's"}, "the_conductor's_atoms_at_the_join_beyond_two_perfect_faces": -3}, "resistance": {"by_method": {"r²SCAN": {"specific_resistance_fOhm_m2": 1.02, "conductance_per_fOhm_m2": 0.4495, "perfect_crystal's_ballistic_conductance_per_fOhm_m2": 0.828, "percent_of_channels_reflected": 45.7, "change_in_the_resistance_on_every_other_k_point_percent": 0.0}, "PBEsol": {"specific_resistance_fOhm_m2": 0.991, "conductance_per_fOhm_m2": 0.4573, "perfect_crystal's_ballistic_conductance_per_fOhm_m2": 0.836, "percent_of_channels_reflected": 45.3, "change_in_the_resistance_on_every_other_k_point_percent": 1.0}, "LAK": {"specific_resistance_fOhm_m2": 1.04, "conductance_per_fOhm_m2": 0.4431, "perfect_crystal's_ballistic_conductance_per_fOhm_m2": 0.821, "percent_of_channels_reflected": 46.0, "change_in_the_resistance_on_every_other_k_point_percent": -1.3}}, "range_across_methods_as_percent_of_their_mean": 4.8, "what_it_adds_to_a_via_of_10_by_10_nm_in_r²SCAN_ohm": 10.2}, "adhesion": {"the weakest cut": {"work_of_separation_J_m2": {"r²SCAN": 2.79, "PBEsol": 2.9, "RPBE": 2.11}, "C_atoms_on_each_half": {"lower": 3, "upper": 2}, "outer_layers_of_each_relaxed_half_ending_at_its_face": {"lower": "5 Co / 5 Si / 9 Si + 4 Co + 3 C (over 1.7 Å)", "upper": "5 Co / 5 Si / 5 Si / 5 Co + 4 Si + 2 C (over 0.7 Å)"}, "work_functions_of_the_parted_faces_in_r²SCAN_eV": {"lower half": 5.03, "upper half": 5.17}}}, "other_low_forms": [{"r²SCAN_energy_over_the_given_form_J_m2": 0.04, "r²SCAN_specific_resistance_fOhm_m2": 0.886}, {"r²SCAN_energy_over_the_given_form_J_m2": 0.082, "r²SCAN_specific_resistance_fOhm_m2": 1.78}], "with_copper_for_comparison": {"Cu(111) | about 7.5 C atoms per nm² | Cu(111)": {"specific_resistance_fOhm_m2": {"r²SCAN": 0.567, "PBEsol": 0.557, "LAK": 0.581}, "work_of_separation_J_m2": {"r²SCAN": 2.4, "PBEsol": 2.69, "RPBE": 1.56}}}, "bonds_and_charges_in_r²SCAN": {"C": {"its_atoms": {"C": {"atoms": 5, "mean_bader_charge_e": -1.04}}, "their_neighbours": {"C-C": {"shortest_A": 1.4, "within_1.82_A": {"for_each_atom": 1.6, "mean_A": 1.46}}, "C-Si": {"shortest_A": 1.93, "within_2.24_A": {"for_each_atom": 1.6, "mean_A": 2.0}}, "C-Co": {"shortest_A": 1.84, "within_2.47_A": {"for_each_atom": 1.2, "mean_A": 2.02}}}, "the_leads'_atoms_within_its_range_of_heights": {"Si": {"atoms": 8, "mean_bader_charge_e": 0.69}, "Co": {"atoms": 4, "mean_bader_charge_e": -0.89}}, "the_leads'_atoms_that_it_touches_beyond_that_range": {"Si": {"atoms": 5, "mean_bader_charge_e": 1.02}, "Co": {"atoms": 2, "mean_bader_charge_e": -0.54}}}, "the leads' deeper relaxed planes": {"lower CoSi2": {"Si": {"atoms": 11, "mean_bader_charge_e": 0.55}, "Co": {"atoms": 5, "mean_bader_charge_e": -1.19}}, "upper CoSi2": {"Si": {"atoms": 14, "mean_bader_charge_e": 0.57}, "Co": {"atoms": 5, "mean_bader_charge_e": -1.17}}}, "net_bader_charge_e_per_nm2": {"C": -8.5}}, "notes": ["From the bottom up, the repeat's layers of atoms around the C are 5 Si / 5 Co / 5 Si / 9 Si + 4 C + 4 Co (over 2.4 Å) / 5 Co + 4 Si + 1 C (over 0.9 Å) / 5 Si / 5 Si / 5 Co, with 0.8, 0.7, 2.4, 2.6, 1.2, 1.5 and 0.8 Å between their mean heights. Those foreign atoms have 4 bonds to each other. The plane there that the fewest bonds between the leads' atoms cross has 93% as many as in the lower crystal, counting a bond as fading from 2.37 to 2.65 Å."], "structure": {"about": "The relaxed slab. Its first 30 atoms and its next 30 are perfect crystal, which the lower and the upper lead continue.", "cell_A": [[6.5102, 0.0, 0.0], [-3.2551, 9.3966, 0.0], [0.0, 0.0, 37.0]], "atoms_A": [["Si", 2.17, 7.517, 11.103], ["Si", 5.425, 1.879, 11.103], ["Si", -1.085, 5.638, 11.103], ["Si", 2.17, 0.0, 11.103], ["Si", 2.17, 3.759, 11.103], ["Co", 1.085, 5.638, 10.336], ["Co", 4.34, 0.0, 10.336], ["Co", 4.34, 3.759, 10.336], ["Co", -2.17, 7.517, 10.336], ["Co", 1.085, 1.879, 10.336], ["Si", 3.255, 5.638, 9.569], ["Si", 0.0, 0.0, 9.569], ["Si", 0.0, 3.759, 9.569], ["Si", 0.0, 7.517, 9.569], ["Si", 3.255, 1.879, 9.569], ["Si", 4.34, 0.0, 8.034], ["Si", 4.34, 3.759, 8.034], ["Si", -2.17, 7.517, 8.034], ["Si", 1.085, 1.879, 8.034], ["Si", 1.085, 5.638, 8.034], ["Co", 0.0, 7.517, 7.267], ["Co", 3.255, 1.879, 7.267], ["Co", 3.255, 5.638, 7.267], ["Co", 0.0, 0.0, 7.267], ["Co", 0.0, 3.759, 7.267], ["Si", 2.17, 7.517, 6.5], ["Si", 5.425, 1.879, 6.5], ["Si", -1.085, 5.638, 6.5], ["Si", 2.17, 0.0, 6.5], ["Si", 2.17, 3.759, 6.5], ["Si", 1.963, 7.299, 24.968], ["Si", 5.218, 1.661, 24.968], ["Si", -1.292, 5.42, 24.968], ["Si", -1.292, 9.179, 24.968], ["Si", 1.963, 3.541, 24.968], ["Co", -0.207, 7.299, 25.735], ["Co", 3.048, 1.661, 25.735], ["Co", 3.048, 5.42, 25.735], ["Co", 3.048, 9.179, 25.735], ["Co", -0.207, 3.541, 25.735], ["Si", 0.878, 9.179, 26.502], ["Si", 4.133, 3.541, 26.502], ["Si", -2.378, 7.299, 26.502], ["Si", 0.878, 1.661, 26.502], ["Si", 0.878, 5.42, 26.502], ["Si", 3.048, 5.42, 28.036], ["Si", 3.048, 9.179, 28.036], ["Si", -0.207, 3.541, 28.036], ["Si", -0.207, 7.299, 28.036], ["Si", 3.048, 1.661, 28.036], ["Co", 0.878, 5.42, 28.804], ["Co", 0.878, 9.179, 28.804], ["Co", 4.133, 3.541, 28.804], ["Co", -2.378, 7.299, 28.804], ["Co", 0.878, 1.661, 28.804], ["Si", 1.963, 7.299, 29.571], ["Si", 5.218, 1.661, 29.571], ["Si", -1.292, 5.42, 29.571], ["Si", -1.292, 9.179, 29.571], ["Si", 1.963, 3.541, 29.571], ["Si", 4.238, 3.564, 17.374], ["Si", 0.983, 1.868, 17.274], ["Si", 1.031, 9.263, 17.249], ["Co", 3.184, 1.711, 16.488], ["Co", 3.231, 9.355, 16.484], ["Co", -0.163, 3.933, 16.585], ["Co", 0.077, 7.252, 16.493], ["Si", 5.374, 1.88, 15.751], ["Si", -1.181, 5.623, 15.576], ["Si", -1.087, 9.232, 15.717], ["Si", 2.01, 3.591, 15.772], ["Si", 2.183, 7.52, 15.627], ["Si", 3.262, 5.681, 14.061], ["Si", -0.005, 0.011, 14.166], ["Si", -0.016, 3.766, 14.204], ["Si", 0.013, 7.495, 14.156], ["Si", 3.251, 1.857, 14.191], ["Co", 2.189, 3.789, 13.503], ["Co", 2.171, 7.538, 13.372], ["Co", 5.425, 1.904, 13.447], ["Co", -1.079, 5.636, 13.367], ["Co", -1.089, 9.376, 13.431], ["Si", 4.337, 3.746, 12.633], ["Si", -2.165, 7.53, 12.623], ["Si", 1.101, 1.894, 12.657], ["Si", 1.087, 5.629, 12.628], ["Si", 4.336, 0.029, 12.641], ["Si", 3.067, 1.673, 18.803], ["Si", -2.169, 7.472, 17.171], ["Si", 3.092, 9.212, 18.784], ["Si", -0.232, 3.548, 18.873], ["Si", -0.179, 7.245, 18.794], ["Co", 0.869, 1.665, 19.574], ["Co", 0.978, 5.323, 19.626], ["Co", 0.894, 9.148, 19.545], ["Co", 4.135, 3.528, 19.669], ["Co", -2.364, 7.159, 19.443], ["Si", 1.981, 3.448, 20.462], ["Si", 1.974, 7.346, 20.385], ["Si", 5.206, 1.653, 20.357], ["Si", -1.213, 5.378, 20.397], ["Si", -1.3, 9.146, 20.31], ["Si", 0.866, 9.19, 21.892], ["Si", 4.114, 3.552, 21.95], ["Si", -2.363, 7.291, 21.851], ["Si", 0.868, 1.647, 21.9], ["Si", 0.891, 5.4, 21.927], ["Co", -1.302, 9.157, 22.621], ["Co", 1.943, 3.519, 22.718], ["Co", 1.977, 7.293, 22.627], ["Co", 5.206, 1.662, 22.648], ["Co", -1.285, 5.436, 22.669], ["Si", 3.038, 1.631, 23.433], ["Si", 3.051, 5.415, 23.434], ["Si", 3.04, 9.174, 23.426], ["Si", -0.226, 3.534, 23.436], ["Si", -0.194, 7.305, 23.429], ["C", 2.906, 4.879, 16.891], ["C", 2.071, 5.528, 17.931], ["C", 2.692, 6.102, 19.045], ["C", 3.447, 6.017, 16.085], ["C", 0.67, 5.752, 17.661]]}, "run_times": ["r²SCAN relaxation of a bulk crystal, in our DFT code (3 atoms): 5 s on 8 vCPUs (AMD EPYC).", "r²SCAN relaxation of the bulk crystals on their common plane lattice, in our DFT code (3 atoms): 11 s on 8 vCPUs (AMD EPYC).", "search for the stack's forms with the learned potentials PET-MAD-XS and PET-MAD, 4 runs (122 atoms): 2,947 to 4,617 s each on 16 vCPUs (AMD EPYC, Intel Xeon).", "r²SCAN relaxation of the stack, in our DFT code, 14 runs (122 to 131 atoms): 13 to 35 s each on one H200.", "r²SCAN single point of a strained bulk crystal, in our DFT code (3 atoms): 13 s on 8 vCPUs (AMD EPYC).", "r²SCAN single point, in our DFT code, 5 runs (61 to 122 atoms): 26 to 55 s each on one H200.", "search for the weakest cut with the learned potentials PET-MAD-XS and PET-MAD, 2 runs (122 atoms): 279 to 518 s each on 16 vCPUs (AMD EPYC, Intel Xeon).", "r²SCAN relaxation of one of the parted halves, in our DFT code, 10 runs (45 to 77 atoms): 9 to 14 s each on one H200.", "r²SCAN relaxation of one of the parted halves, in our DFT code, 2 runs (60 to 61 atoms): 12 to 13 s each on one H100.", "PBEsol relaxation of a bulk crystal, in our DFT code (3 atoms): 8 s on 8 vCPUs (AMD EPYC).", "PBEsol single point, in our DFT code, 3 runs (61 to 122 atoms): 17 to 33 s each on one H200.", "RPBE relaxation of a bulk crystal, in our DFT code (3 atoms): 11 s on 8 vCPUs (AMD EPYC).", "RPBE single point, in our DFT code, 3 runs (61 to 122 atoms): 17 to 34 s each on one H200.", "r²SCAN transmission in our DFT code, 3 runs (212 atoms): 58 to 74 s each on one H200.", "PBEsol transmission in our DFT code (212 atoms): 49 s on one H200.", "LAK transmission in our DFT code (212 atoms): 71 s on one H200."]}